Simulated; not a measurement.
{"formula": "Na2MnScS4", "space_group": "P2/m", "property": "plasma frequency and Fermi velocity", "method": {"name": "r²SCAN", "program": "The DFT code and BoltzTraP2 26.3.1", "known_error": "In our tests on 28 metals, its plasma frequencies missed the measured ones by 13% in the median and were mostly too high, most of all in the magnets Fe and FeSn, at 1.7 and 2.6 times the measured."}, "notes": ["BoltzTraP2 interpolated the bands from 2730 irreducible k-points. The sums over the Fermi surface are at 300 K, without spin–orbit coupling. The plasma frequency is Drude's, unscreened. All electrons are taken to have one mean free path λ, which isn't calculated. Correlations that make electrons heavier are left out.", "These are the figures of the magnetic order that is given, and can change much with that order.", "The remaining notes are on the crystal's structure and ground state.", "Without a U, r²SCAN can turn an insulating sulfide or selenide with moments into a metal, as r²SCAN did GaV₄S₈ in our tests, though most such metals had no gap in HSE06 either.", "r²SCAN can give a metal moments that are too large, or that the real one lacks, and can choose the wrong order."], "caution": "Some of these results are doubtful; see the notes after them.", "values": {"plasma_frequency_eV": 1.34, "rms_fermi_velocity_1e5_m_per_s": 2.72, "resistivity_times_mean_free_path_1e-16_ohm_m2": 78.9, "lowest_plasma_frequency_eV": 0.79, "highest_plasma_frequency_eV": 1.74, "resistivity_times_mean_free_path_along_best_axis_1e-16_ohm_m2": 49.3, "resistivity_times_mean_free_path_along_worst_axis_1e-16_ohm_m2": 193, "spin_polarisation_of_current_percent": 100}, "structure": {"cell": {"a": 6.318, "b": 3.725, "c": 6.878, "beta": 107.48}, "sites": [["Na", "1a", 0, 0, 0], ["Na", "1e", 0.5, 0.5, 0], ["Mn", "1f", 0, 0.5, 0.5], ["Sc", "1g", 0.5, 0, 0.5], ["S", "2m", 0.2331, 0, 0.7135], ["S", "2n", 0.2485, 0.5, 0.2896]], "relaxed_in": "r²SCAN", "starting_structure": "a calculated one from the Alexandria database"}, "ground_state": {"method": "r²SCAN", "program": "dft", "energy_above_hull_meV_per_atom": 33, "magnetic_order": "ferromagnetic"}, "notes_on_the_results": {"notes": ["The plasma frequency is 1.74 eV along b, 1.34 at 2° from a and 0.79 at 2° from the normal to the ab plane, with a root mean square of 1.34.", "The resistivity times λ is 49.3 × 10⁻¹⁶ Ω m² along b, 79.8 at 7° from a and 193 at 7° from the normal to the ab plane, with a harmonic mean of 78.9.", "The mean plasma frequency is 1.34 eV for the majority spin and 0.00 eV for the minority spin, which add in squares. In these sums the two spins have 0.18 and 0.00 states per eV and atom. With one relaxation time, the current's spin polarisation is 100%, in favour of the majority spin.", "In this method it has few carriers, whose number rests on a slight overlap of the bands, so these figures are only rough."]}, "run_times": {"this_property": ["r²SCAN single point with band energies, 9 runs (8 atoms, 560 k-points, spin-polarised): from 18 s (bands at 320 k-points) to 39 s (bands at 910 k-points) on 16 vCPUs (Intel Xeon), summing to 4.2 min.", "BoltzTraP2, band interpolation and Boltzmann transport, 4 runs (8 atoms, 2 bands): from 2 s (144 irreducible k-points) to 28 s (2,730 irreducible k-points) on 4 vCPUs (Intel Xeon), summing to 36 s.", "Together these used 70 vCPU-minutes."]}}